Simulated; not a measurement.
{"formula": "Ca3NiAg", "space_group": "P2_1/m", "property": "orbital make-up of the electronic states", "method": {"name": "r²SCAN, with Löwdin's projections of the states", "program": "our DFT code", "known_error": "In our tests on 61 crystals, our DFT code and VASP agreed within 0.05 eV on a centre and 1 point on a share nine times in ten, but another choice of orbitals often changes a share by 10 to 60% of itself, and typically moves a centre by 0.1 eV, or by 0.3 for an early metal's d and 0.7 for a metal's p."}, "notes": ["Our DFT code projects the states on free atoms' orbitals, made orthogonal by Löwdin's method, and our own script averages over energy, so counts and shares are approximate.", "A shell's centre is the mean energy of the middle 80% of its filled states, over all its element's atoms, and its marks are the means around their 10% and 90% points. Its count includes its share of the bonds, so a formally empty shell has one too.", "Energies are from the Fermi level, and states are counted down to −12 eV. A shell may have gaps between its marks, so its centre is a mean and needn't be a level. Weight in a distant band can pull a mark far out, and the centre too.", "Densities of states are of both spins, and are converged to about 5%, except beside narrow peaks and in dips. Those at the Fermi level are averaged over about 0.1 eV, so beside a steep edge they take in its tail.", "The rest of the states lies in shells that aren't named, such as most elements' outer s, or in no orbital, as between the atoms. Most metals' empty p shells aren't projected on, so their neighbours' counts and shares take in part of that weight.", "The empty d shell of Ca is projected on for the shares, and not for the counts.", "The d shell of Ca is wide enough to take in part of the neighbours' states, so its weight at the Fermi level can be too high."], "caution": "The crystal's structure or ground state is in some doubt; see the notes after the results.", "structure": {"cell": {"a": 8.08, "b": 4.16, "c": 8.536, "beta": 110.14}, "sites": [["Ca", "2e", 0.0815, 0.25, 0.2382], ["Ca", "2e", 0.3021, 0.25, 0.9165], ["Ca", "2e", 0.6592, 0.25, 0.4154], ["Ni", "2e", 0.0411, 0.25, 0.5581], ["Ag", "2e", 0.6409, 0.25, 0.8022]], "relaxed_in": "r²SCAN", "starting_structure": "a calculated one from the Alexandria database"}, "values": {"filled_shells": {"Ni 3d": {"electrons_per_atom": 9.1, "centre_eV": -1.67, "lower_mark_eV": -2.5, "upper_mark_eV": -0.7}, "Ag 4d": {"electrons_per_atom": 9.9, "centre_eV": -5.11, "lower_mark_eV": -5.2, "upper_mark_eV": -5.0}}, "states_at_the_fermi_level_per_eV_per_atom": 0.6, "mean_states_per_eV_per_atom_in_ranges_from_the_fermi_level": {"−1.5 to 0 eV": 0.93, "−0.3 to 0 eV": 0.58, "0 to 0.3 eV": 0.69, "0 to 1.5 eV": 0.84}, "shares_at_the_fermi_level_percent": {"Ca 3d": 43, "Ni 3d": 18, "Ag 4d": 1, "the rest": 39}, "states_at_the_fermi_level_per_eV_per_atom_of_its_element": {"Ca 3d": 0.43, "Ni 3d": 0.54, "Ag 4d": 0.023}}, "ground_state": {"method": "r²SCAN", "program": "our DFT code", "energy_above_hull_meV_per_atom": 27, "magnetic_order": "antiferromagnetic", "kind_of_order_is_decided_in_this_method": false}, "notes_on_the_results": {"notes": ["Within 1.5 eV of the Fermi level the density of states, per eV and atom and averaged over about 0.1 eV, is highest (1.43) at −1.45 eV. It stays above half of that from −2.63 to −0.43 eV, which reaches beyond those 1.5 eV. Within 1.5 eV of the Fermi level it is lowest (0.58) at −0.30 eV.", "The remaining notes are on the crystal's structure and ground state.", "The magnetic order is undecided, since the lowest states are too close to rank with confidence. DFT often gives a metal weak moments that the real one lacks, so this one's may not be real."]}, "run_times": {"this_property": ["Our DFT code, r²SCAN single point with density of states, 2 runs (20 atoms, 108 k-points, 560-point k-mesh for the density of states, spin-polarised): 3.3 to 5.2 min each on 16 vCPUs (AMD EPYC).", "Of these, the runs added for the analysis of the shells (methods run: r²SCAN) used 83 vCPU-minutes.", "Of these, the runs added for the analysis of the Fermi level (methods run: r²SCAN) used 53 vCPU-minutes.", "A calculation may also rest on runs that weren't added for it."]}}